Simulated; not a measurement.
{"formula": "KZnF3", "space_group": "Pm-3m", "property": "the electronic and static permittivities, Born charges and optical vibrations at Γ", "method": {"name": "the dielectric response, starting from the crystal as relaxed in revPBE", "program": "our DFT code", "run_in": "revPBE", "as_run": ["Our DFT code calculated the response to a field and the vibrations at Γ by perturbation theory in revPBE, for the relaxed crystal."], "by_quantity": ["birefringence: revPBE, of the electrons alone, at long wavelengths; in size", "refractive index: revPBE, of the electrons alone, at long wavelengths"], "in_general": "Perturbation theory gives the electronic permittivity and, except in most magnets, the Born charges. Where it can't take the ground state's functional, another stands in. Harmonic vibrations give the ions' part. Against measurements, r²SCAN's electronic permittivity was typically 5% off (HSE06's 2%), at worst 31% high or 66% low, and the top frequency 3%. Across 120 crystals, r²SCAN's static permittivity was typically 4% off below 20, and 21% above. Our DFT code gives the electrons' response and force constants. A repeat uses VASP. Our own scripts take slopes where runs give only forces or Berry phases, impose symmetry and sum rules, find the modes, and apply Gonze and Lee's formulas."}, "notes": ["Our DFT code calculated the response to a field and the vibrations at Γ by perturbation theory in revPBE, for the relaxed crystal."], "values": {"electronic_permittivity": 2.33, "static_permittivity": 11.6, "refractive_index": 1.528, "birefringence": 0, "lowest_optical_vibration_at_Γ_in_cm⁻¹": 109, "highest_vibration_at_Γ_without_the_longitudinal_shift_in_cm⁻¹": 342, "highest_vibration_at_Γ_with_the_longitudinal_shift_in_cm⁻¹": 422}, "structure": {"cell": {"a": 4.19}, "sites": [["K", "1a", 0, 0, 0], ["Zn", "1b", 0.5, 0.5, 0.5], ["F", "3c", 0, 0.5, 0.5]], "relaxed_in": "revPBE", "starting_structure": "a measured one from the Crystallography Open Database"}, "notes_on_the_results": {"notes": ["Electronic permittivity ε∞, with the ions held: 2.33. Well below the gap and above the vibrations, the mean gives a refractive index of 1.528.", "Born charges in e, as means over directions: K +1.19, Zn +2.37, F −1.19 (principal values −1.78, −0.89 and −0.89).", "Static permittivity, with the ions free and the cell held: 11.6. Of the 9.30 that the ions add to the mean, 4.47 comes from the vibration at 168 cm⁻¹ (kinetic energy 51% F and 47% Zn) and 4.19 from that at 109 cm⁻¹ (75% K and 18% F). The polar vibrations' mean frequency, weighted by what each adds and taken over inverse squares, is 134 cm⁻¹.", "Optical vibrations at Γ, without the longitudinal shift, in cm⁻¹: 109* (×3), 145 (×3), 168* (×3), 342* (×3). Those marked * are infrared-active. The lowest one's kinetic energy is 75% K and 18% F, and the highest one's 96% F. With the field that a long polar wave brings, the highest frequency in any direction is 422 cm⁻¹, and that vibration's kinetic energy is 79% F and 18% Zn."]}, "run_times": {"this_calculation": ["Our DFT code, revPBE DFPT Γ-point phonons, permittivity and Born charges with their ground state (5 atoms, 128 k-points): 21 s on 4 vCPUs (AMD EPYC)."]}}